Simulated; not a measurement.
{"formula": "NaAg2HCl4", "space_group": "Fmm2", "property": "refractive index and optical absorption", "method": {"name": "r²SCAN by independent particles, moved to HSE06's gap, without excitons, local fields, phonons or spin–orbit coupling", "program": "dft", "known_error": "In our tests on 54 crystals with direct gaps over 1.2 eV, it missed the refractive index measured below the gap by 3% on average, while Abbe numbers were about a quarter too high, and absorption near the edge was often only half the measured."}, "notes": ["The onsets share the error of HSE06's gap. In our tests on 80 compounds of Cu or Ag, HSE06 missed the measured gap by 0.35 eV on average, and was usually too narrow.", "The remaining notes are on the crystal's structure and ground state.", "r²SCAN puts Cu's and Ag's filled d levels too high, so such a compound's gap is typically 1 to 2 eV too narrow, and can close."], "structure": {"cell": {"a": 7.382, "b": 11.622, "c": 8.036}, "sites": [["Na", "4a", 0, 0, 0], ["Ag", "8b", 0.25, 0.25, 0.2381], ["H", "4a", 0, 0, 0.6826], ["Cl", "8c", 0, 0.2363, 0.9865], ["Cl", "8d", 0.2093, 0, 0.7102]], "relaxed_in": "r²SCAN", "starting_structure": "a calculated one from the Alexandria database"}, "values": {"refractive_index_at_long_wavelengths": 1.82, "electronic_permittivity": 3.31, "refractive_index_at_589_nm": 1.86, "refractive_index_at_589_nm_by_polarisation": {"along a": 1.94, "along b": 1.77, "along c": 1.86}, "birefringence_at_long_wavelengths": 0.151, "birefringence_at_589_nm": 0.163, "abbe_number": 32, "onset_of_direct_absorption_at_1_per_μm_eV": 4.99, "onset_above_band_gap_eV": 2.32, "onset_of_direct_absorption_at_10_per_μm_eV": 5.19, "direct_absorption_at_589_nm_per_μm": 0, "efficiency_of_an_ideal_solar_cell_0.5_μm_thick_by_direct_absorption_percent": 0.0}, "ground_state": {"method": "r²SCAN", "program": "dft", "energy_above_hull_meV_per_atom": 50, "magnetic_order": "none"}, "notes_on_the_results": {"notes": ["Every transition is moved up by 1.12 eV, which makes the least direct gap 4.50 eV, as in HSE06. The band gap in HSE06 is 2.67 eV, and without phonons nothing is absorbed between the two.", "The transition across r²SCAN's least direct gap, at Γ, is forbidden or nearly so: its Kane energy 2|p|²/m is under 0.01 eV. The first transition at that point whose mean Kane energy is 1 eV or more lies 0.57 eV higher.", "Direct absorption that is under 1 per μm, but can still matter in a thick piece, begins at the least direct gap of 4.50 eV.", "Some polarisation reaches 1 per μm at 4.93 eV, and at 5.05 eV all of them do, a spread of 0.12 eV. By axis, it is first reached at 5.00 eV along a, 4.93 eV along b and 5.05 eV along c.", "Up to 11 eV, the mean ε₂, smoothed by 0.1 eV, has peaks of 3.1 at 6.5 eV and 4.3 at 8.8 eV.", "Sunlight (AM1.5G) offers 4.3 mA/cm² above the band gap of 2.67 eV, of which a film 500 nm thick on a mirror, with no reflection at its front, absorbs 0.0 by direct transitions. With only the radiative loss of a perfect absorber with that gap, a film's efficiency would be 0.0%. With so indirect a gap a real film also absorbs with a phonon's help, as silicon does, and could be far more efficient."]}, "run_times": {"this_property": ["HSE06 single point with band energies (8 atoms, 75 k-points, bands at 3 k-points): 15 s on 16 vCPUs (Intel Xeon).", "r²SCAN single point with independent-particle optics (8 atoms, 96 k-points, 48-point k-mesh for the optics, 72 bands, k·p interpolation between the k-points): 44 s on 4 vCPUs (Intel Xeon).", "r²SCAN single point with independent-particle optics (8 atoms, 96 k-points, 1 k-point for the optics, 16 empty bands): 14 s on 4 vCPUs (Intel Xeon).", "Together these used 7.9 vCPU-minutes."]}}